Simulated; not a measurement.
{"formula": "Ba2AgSi", "space_group": "R3m", "property": "electric field gradients and quadrupole couplings", "method": {"name": "r²SCAN+rVV10", "program": "dft", "known_error": "In our tests on 74 crystals, none a known magnet or with a U, 83 quadrupole couplings lay typically 10% from the measured ones, but small ones can be far off, and in four salts with nearly degenerate d orbitals Fe's Mössbauer splittings were mostly 1.6 to 3 times too large."}, "notes": ["The gradients are for atoms at rest. Vzz is the tensor's principal value of largest size. A coupling is the size of eQVzz/h, for the isotope's tabulated quadrupole moment Q (Stone, IAEA, INDC(NDS)-0833, 2021). A site's number counts its element's sites in the structure's order.", "The gradients are those of the magnetic state, whose order, uneven filling of the orbitals or slight distortion can give a site a gradient or an asymmetry that the structure's symmetry forbids. Where it makes a site's atoms differ, the largest is given. An NQR line leaves out the hyperfine field of that order, which would split it."], "caution": "Some of these results are doubtful; see the notes after them.", "structure": {"cell": {"a": 4.624, "c": 25.619}, "sites": [["Ba", "3a", 0, 0, 0], ["Ba", "3a", 0, 0, 0.1617], ["Ag", "3a", 0, 0, 0.4141], ["Si", "3a", 0, 0, 0.7481]], "relaxed_in": "r²SCAN+rVV10", "starting_structure": "a guess, made by putting other elements into a known structure and scaling its cell"}, "values": {"sites": {"Ba1": {"Vzz_1e21_V_per_m2": -1.05, "asymmetry": 0.81, "Vzz_axis": "along c", "isotope": "137Ba", "quadrupole_coupling_size_MHz": 5.98, "highest_NQR_line_MHz": 3.3}, "Ba2": {"Vzz_1e21_V_per_m2": -0.9, "asymmetry": 0.38, "Vzz_axis": "at right angles to c", "isotope": "137Ba", "quadrupole_coupling_size_MHz": 5.15, "highest_NQR_line_MHz": 2.64}, "Ag": {"Vzz_1e21_V_per_m2": 23.2, "asymmetry": 0.02}, "Si": {"Vzz_1e21_V_per_m2": -0.87, "asymmetry": 0.2}}}, "ground_state": {"method": "r²SCAN+rVV10", "program": "dft", "energy_above_hull_meV_per_atom": null, "magnetic_order": "antiferromagnetic"}, "notes_on_the_results": {"notes": ["At Ag and Si, a coarser mesh of k-points may change the gradient by up to a quarter, or by 0.04 × 10²¹ V/m² where it is small.", "Where the asymmetry is near 1, Vzz's sign and axis say little.", "The remaining notes are on the crystal's structure and ground state.", "Each spin is spread over several atoms or lies between them. The spin density's absolute value adds up to 0.67 μB per formula unit, and the moments within atomic spheres, without their signs, to 0.05. The state that counts as parallel spins has a net moment of 0.93 μB per formula unit. DFT often gives a metal weak moments that the real one lacks, so this one's may not be real.", "In its magnetic order, a distortion strains the crystal by up to 0.4% and shifts atoms by up to 0.02 Å, which is averaged out in the structure that is given."]}, "run_times": {"this_property": ["r²SCAN+rVV10 single point with electric field gradients, 4 runs (8 atoms, spin-polarised): from 2.0 min (588 k-points) to 11 min (1,440 k-points) on 16 vCPUs (Intel Xeon), summing to 30 min."]}}